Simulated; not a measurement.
{"formula": "TiO2", "space_group": "P4_2/mnm", "property": "point defect", "of": {"defect": "interstitial Ti"}, "method": {"name": "r²SCAN supercell at one k-point, searched from several starting structures in PBEsol, relaxed in VASP, given its energies by single points in our DFT code, corrected for its size, and set against HSE06's band edges, with VASP's changes of energy in a larger supercell of 192 atoms", "program": "VASP 6.6.1 for the supercells' structures, with our DFT code for their energies, our DFT code for the band edges and the permittivity, and pydefect 0.10.1 for the correction", "known_error": "This sort of defect wasn't checked systematically, but donors' levels deeper than 0.1 eV were 0.4 eV from measured ones on average, and anion vacancies' 0.6 eV; formation energies were 0.5 eV off for Schottky and Frenkel pairs, nearly all in halides, and a like calculation of neutral oxygen vacancies was 0.8 eV off; those tests had no larger supercell. All those tests but the oxygen vacancies' had VASP's energies for the supercells, and not our DFT code's. The cells weren't relaxed again in our DFT code, which would usually change the energies only slightly. A capture's relaxation and emission peak are more sensitive to that."}, "notes": ["Where Ti has a partly filled d or f shell, its levels are less sure, since r²SCAN misplaces such a shell.", "The remaining notes are on the crystal's structure and ground state.", "A real form can lie above another if it is made at high pressure or temperature. DFT can also misrank two forms, as r²SCAN puts rutile above anatase, and hcp Co above bcc.", "The gap in r²SCAN is typically 20 to 30% too narrow, by our tests."], "caution": "Some of these results are doubtful; see the notes after them.", "values": {"host_band_gap_eV": 3.38, "stable_charges": [4, 3, 2, 1], "further_charges_may_be_stable": true, "transition_levels": [{"charges": "+4/+3", "above_valence_band_eV": 2.81, "below_conduction_band_eV": 0.57}, {"charges": "+3/+2", "above_valence_band_eV": 2.87, "below_conduction_band_eV": 0.51}, {"charges": "+2/+1", "above_valence_band_eV": null, "below_conduction_band_eV": null}], "formation_energy_with_fermi_level_at_valence_band_top_eV": {"+4": -10.6, "+3": -7.79, "+2": -4.92, "+1": null}, "formation_energy_with_fermi_level_in_mid_gap_eV": -3.84, "growth_for_these_energies": {"favours_the_defect": "most", "chemical_potentials_from_elements_at_0_K_eV": {"Ti": -2.5}, "in_equilibrium_with": ["solid Ti₈O₁₅ from the Materials Project"]}, "opposite_growth": {"chemical_potentials_from_elements_at_0_K_eV": {"Ti": -7.74}, "in_equilibrium_with": ["O₂ gas at 1000 K and 1 bar"], "adds_to_formation_energy_eV": 5.24}, "unpaired_electrons": {"+4": 0, "+3": 1, "+2": 0}, "capture_of_a_carrier": {"charge_before": 3, "captures": "hole", "zero_phonon_line_eV": 2.81, "relaxation_energy_eV": 0.56, "mean_phonon_energy_meV": 81, "huang_rhys_factor": null, "classical_barrier_to_nonradiative_capture_eV": null, "emission_peak_if_radiative_eV": 2.25, "emission_width_at_300_K_eV": 0.52}}, "structure": {"cell": {"a": 4.597, "c": 2.954}, "sites": [["Ti", "2a", 0, 0, 0], ["O", "4f", 0.3046, 0.3046, 0]], "relaxed_in": "r²SCAN", "starting_structure": "a measured one from the Crystallography Open Database"}, "ground_state": {"method": "r²SCAN", "program": "our DFT code", "energy_above_hull_meV_per_atom": 14, "magnetic_order": "none"}, "notes_on_the_results": {"notes": ["Charges from +4 to 0 were calculated, in a supercell of 78 atoms whose images lie 9.7 Å apart. There, at one mean-value k-point, away from Γ, VASP relaxed twelve defect structures with PBEsol, and then, with r²SCAN, the best at each charge that the defect held. A relaxation stops, often at its first step in the second functional, once it is predicted to gain under 4 meV more in the first or 8 meV in the second, and that gain is counted. One that runs out of steps may have up to 50 meV left. The size correction (after Kumagai and Oba) uses a static permittivity of over 200.", "Aligned by the mean electrostatic potential, HSE06's valence-band top lies 0.62 eV below r²SCAN's, and its conduction-band bottom 0.57 eV above r²SCAN's, whose gap is 2.19 eV with the supercell's settings. Unless it is said below, a deep level stays put while those edges move, so its depth changes by that edge's shift.", "The formation energies and levels are from single points in our DFT code with r²SCAN, at the same k-point, on the structures that VASP relaxed: the perfect cell's and the defect's at charges of +4, +3, +2, +1 and 0, and also as the trapped electron distorts it. The elements' energies are our DFT code's too, as the chemical potentials are. The structures, the spins, the orbitals that decide which states count, the band masses, the changes in the larger supercell and the relaxation that follows a capture are VASP's. So are r²SCAN's own gap and band edges above.", "With r²SCAN, VASP also relaxed the states that are stable or nearly so in a larger supercell, of 192 atoms whose images lie 13.0 Å apart, and corrected them likewise. That changed their energies by +0.05 eV at +4, −0.01 eV at +3, −0.02 eV at +3 with the electron trapped, −0.03 eV at +2 and −0.02 eV at +1. The results include those changes, while the structures, the relaxation that follows a capture and any other state's energy are the first cell's. Counting from the valence-band top, the first cell alone gave (+4/+3) at 2.88 eV; (+3/+2) at 2.89 eV; (+2/+1) not settled; (+1/0) not settled.", "The level (+2/+1) isn't settled: at a charge of +1, its electron might trap itself in so polar a crystal, and no distortion that would trap it was calculated. It isn't known whether the defect can turn negative.", "At a charge of +4, it has 6 O at 1.86 to 2.01 Å. At a charge of +3, with one unpaired electron and 30% of the atoms' spin on one Ti, it has 6 O at 1.89 to 2.02 Å. At a charge of +2, it has 6 O at 1.91 to 2.02 Å.", "From its element at 0 K, whatever else that would form, it costs 2.50 eV less.", "At a charge of +3 the defect can capture a hole from the valence-band top, which frees 2.81 eV. The atoms then move, by 0.9 amu^½ Å in mass-weighted distance, and give 0.56 eV to phonons, so the emission peaks at 2.25 eV. Of that relaxation, 0.35 eV is the correction for the cell's size, mostly for the ions' polarisation beyond it. The motion and its forces are only those within the cell. By the forces that set off that motion, the phonons' mean energy is 81 meV. That makes the band 0.50 eV wide at half its height in the cold, and 0.52 eV at 300 K. The classical barrier to capture and the Huang–Rhys factor are too sensitive to the small forces that were left on the initial structure to be given. Any error in HSE06's gap passes into these energies. Stiff modes rule the phonons' mean energy, so a Huang–Rhys factor made from it would be a lower bound. In our tests in GaN, this method's emission peaks were 0.15 to 0.9 eV too low.", "These further numbers aren't settled. By r²SCAN's own states, at +4, +3, +2, +1 and 0, (+2/+1) lies 0.20 eV inside the conduction band, and (+1/0) lies 0.28 eV inside the conduction band. A carrier in a wide orbital is counted from its band edge there, and moves with it from r²SCAN to HSE06. The energy of so spread an electron depends on the cell. At its one k-point, the perfect crystal's lowest empty level lies 0.20 eV above the conduction-band bottom.", "Whether a charge more negative than +1 is stable isn't known, since that turns on an energy that this method can't give.", "These numbers aren't settled, and are only for information. With the Fermi level at the valence-band top, the formation energy came out at −1.54 eV or less at a charge of +1 and 1.84 eV or less at 0. A bound isn't a run's energy, but that of the next charge with a weakly bound carrier added.", "O₂ is taken as no richer than at 1000 K and 1 bar, and all else is at 0 K. With the Fermi level less than 2.65 eV above the valence-band top its energy is below zero, so it would form until it had pushed the Fermi level back.", "The charge +3 is stable by only 0.03 eV, which is within this method's error, so it may not be stable at all. Each charge's spin was chosen in PBEsol, at a k-point that splits degenerate levels, so a higher one may be the true one. Only the nearest neighbours are listed, so longer bonds may be left out. In such a compound of Ti, HSE06's gap may be too wide as well as too narrow, and the levels' depths err with it. The edges' error also passes into the formation energies of charged states, and of those with a shallow or localised carrier.", "The remaining notes are on the crystal's structure and ground state.", "The crystal lies 14 meV per atom above another structure of this formula, a measured one (COD 7206075) in space group I4_1/amd."]}, "run_times": {"this_property": ["Our DFT code, r²SCAN single point, 8 runs: from 5 s (6 atoms, 144 k-points) to 84 s (79 atoms, 1 k-point, spin-polarised, charged cell) on 4 vCPUs, summing to 5.6 min.", "Our DFT code, HSE06 single point with band energies (6 atoms, 200 k-points, bands at 3 k-points): 17 s on 16 vCPUs (AMD EPYC).", "Our DFT code, r²SCAN single point with band energies, 2 runs (6 atoms, 490 k-points): 5 s (bands at 23 k-points) and 9 s (bands at 4 k-points) on 4 vCPUs (Intel Xeon).", "Our DFT code, r²SCAN DFPT Γ-point phonons, permittivity and Born charges with their ground state (6 atoms, 216 k-points, 216-point k-mesh for the density and further k-points of its own for the field's response): 23 s on 4 vCPUs (AMD EPYC).", "Our DFT code, r²SCAN DFPT Γ-point phonons with their ground state (6 atoms, 882 k-points): 14 s on 16 vCPUs (AMD EPYC).", "pydefect, finite-size charge corrections, 27 runs: 2 to 8 s each on 4 vCPUs, summing to 82 s.", "Its runs, timed or not, include those on the perfect crystal, and any on an element, but not those behind its hull of competing phases."]}}